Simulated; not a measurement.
{"material": "amorphous Ga₀.₉Sn₀.₁O₁.₅₅ on 4H-SiC", "family": "amorphous insulators on GaN and silicon carbide", "design": {"channel": "4H-SiC", "host": "Ga", "guest": "Sn", "share": 0.1, "nitrogen": 0}, "what": "one cell of amorphous Ga₀.₉Sn₀.₁O₁.₅₅", "formula": "Ga44Sn5O76", "method": "Quenched from the melt with the learned potential PET-MAD, which also gave the vibrations, and relaxed with its cell in r²SCAN (our DFT code). The gap with vibrations is from one snapshot, so its difference from the gap at rest is noisy. A gap is at Γ. It passes over one filled level for every 20 anions, and up to as many empty ones that are spread over fewer than ten atoms. The optical permittivity is from r²SCAN in VASP.", "check_against_measurements": {"summary": "Barriers for holes were compared with 18 photoemission values from three groups, mostly of simple oxides on GaN. A change of insulator within one group's values was 0.63 eV off, against 1.03 eV for predicting no change, but among the metal oxides alone it was hardly better than predicting no change. Barriers for electrons failed the same check (1.6 eV off, no better than no change), and oxynitrides, the interface's own dipole and the other properties are unchecked.", "properties": {"barrier for holes": {"bar": "missed, with an error in a change of 0.63 eV, where 0.5 was allowed and predicting no change gives 1.03", "least_change_taken_as_resolved": "0.65 eV"}}, "failed": {"barrier for electrons": "an error in a change of 1.63 eV, against a bar of 0.50 and 1.60 for predicting no change"}}, "known_limit": "Against 12 measured cases on GaN and SiC, ten of this method's conduction edges were within about 0.8 eV, as often high as low. MgO's was about 3 eV too low, and that of an oxide of Al and Ti 1.5 eV too high. So a change in the barrier for electrons between insulators was no better than predicting none.", "caveats": ["By our own rule, a cell is partly crystallised if its cations' strongest Bragg peak is over half a perfect crystal's. Glassy ones have 0.15 to 0.4 of it, and some lie between.", "The hybrid's gaps of these glasses can miss those of real films by about 2 eV either way. Silica's is 9.9 eV against a measured 8.9 (Afanas'ev and Stesmans, 2000), and MgO's barriers on GaN are 2.3 eV for holes and 0.1 for electrons, against a measured 1.2 and 2.8 (Supardan and colleagues, 2019)."], "quench_ps": 15.0, "partly_crystallised": false, "density_g_cm3": 5.264, "optical_permittivity_zz": 3.565, "gap_ev": {"r2scan": 2.499, "hse06": 3.62, "dielectric_dependent_pbe0": 4.659, "dielectric_dependent_pbe0_with_vibrations": 4.318}, "cations": {"Ga": {"anions_around": 4.591, "median_bond_angstrom": 1.89}, "Sn": {"anions_around": 5.6, "median_bond_angstrom": 2.057}}, "largest_force_left_ev_angstrom": 0.036, "structure_from_learned_potential": {"lattice_angstrom": [[11.595, 0.0, 0.0], [0.0, 11.595, 0.0], [0.0, 0.0, 11.595]], "sites_fractional": [["O", 0.8019, 0.4557, 0.3231], ["O", 0.4174, 0.7466, 0.7591], ["O", 0.7216, 0.8299, 0.6833], ["O", 0.2544, 0.9538, 0.2698], ["O", 0.0803, 0.5616, 0.7623], ["O", 0.7015, 0.478, 0.1302], ["O", 0.2728, 0.7488, 0.5308], ["Ga", 0.435, 0.7023, 0.1531], ["O", 0.9861, 0.3804, 0.5762], ["O", 0.8518, 0.5139, 0.7106], ["O", 0.7087, 0.629, 0.548], ["O", 0.3643, 0.488, 0.8421], ["O", 0.4846, 0.555, 0.2282], ["O", 0.2488, 0.4078, 0.1866], ["Ga", 0.1239, 0.5003, 0.2446], ["O", 0.9023, 0.737, 0.7593], ["Ga", 0.7669, 0.6615, 0.6987], ["Ga", 0.5891, 0.8883, 0.0234], ["Sn", 0.8309, 0.0478, 0.0014], ["Ga", 0.8805, 0.8649, 0.6614], ["O", 0.6321, 0.5872, 0.7523], ["Ga", 0.3918, 0.0393, 0.2773], ["Ga", 0.0717, 0.7253, 0.8069], ["Ga", 0.6504, 0.7533, 0.4659], ["Ga", 0.9385, 0.5376, 0.847], ["Sn", 0.3434, 0.8671, 0.8725], ["Ga", 0.6055, 0.5046, 0.5813], ["O", 0.6635, 0.2562, 0.2306], ["O", 0.0116, 0.6632, 0.9484], ["Ga", 0.8575, 0.5094, 0.1761], ["Ga", 0.3677, 0.6801, 0.4229], ["Ga", 0.9754, 0.899, 0.1537], ["O", 0.0008, 0.0219, 0.3593], ["O", 0.3506, 0.2934, 0.5815], ["Ga", 0.4136, 0.2236, 0.4538], ["Sn", 0.1671, 0.0647, 0.3988], ["Ga", 0.6399, 0.3317, 0.0785], ["O", 0.513, 0.9418, 0.6195], ["O", 0.3401, 0.7376, 0.2779], ["O", 0.1587, 0.9533, 0.5249], ["Ga", 0.7786, 0.2881, 0.3473], ["O", 0.3411, 0.618, 0.0573], ["Ga", 0.1921, 0.788, 0.2436], ["O", 0.5419, 0.024, 0.3139], ["Sn", 0.641, 0.5193, 0.2971], ["O", 0.8077, 0.5969, 0.9201], ["Ga", 0.968, 0.14, 0.2591], ["O", 0.5729, 0.4459, 0.4333], ["O", 0.7886, 0.2743, 0.505], ["O", 0.6613, 0.3734, 0.6537], ["Ga", 0.2471, 0.9805, 0.087], ["Ga", 0.0678, 0.3804, 0.0195], ["O", 0.3391, 0.5223, 0.4121], ["Ga", 0.5939, 0.0125, 0.5], ["Ga", 0.7293, 0.7661, 0.1861], ["O", 0.4799, 0.365, 0.0743], ["O", 0.8431, 0.8721, 0.2433], ["O", 0.2084, 0.4507, 0.6342], ["O", 0.9152, 0.8863, 0.0027], ["Ga", 0.0659, 0.5172, 0.5977], ["O", 0.0755, 0.794, 0.3411], ["O", 0.5581, 0.1719, 0.4905], ["Ga", 0.6314, 0.9515, 0.7453], ["Ga", 0.394, 0.8287, 0.6181], ["O", 0.7914, 0.0952, 0.3278], ["O", 0.1451, 0.244, 0.0342], ["O", 0.7148, 0.7876, 0.0223], ["O", 0.9371, 0.2787, 0.3208], ["Ga", 0.8534, 0.9443, 0.3896], ["Ga", 0.1964, 0.2557, 0.6494], ["O", 0.3397, 0.0867, 0.4246], ["O", 0.1422, 0.6408, 0.1749], ["O", 0.4553, 0.5369, 0.6277], ["O", 0.1696, 0.3077, 0.8022], ["O", 0.4924, 0.7502, 0.4913], ["Ga", 0.1794, 0.6431, 0.0183], ["O", 0.1331, 0.2116, 0.5041], ["O", 0.3377, 0.1142, 0.1424], ["Ga", 0.2098, 0.4607, 0.8101], ["O", 0.6924, 0.0725, 0.637], ["Ga", 0.6646, 0.225, 0.5964], ["O", 0.1566, 0.12, 0.7292], ["O", 0.0003, 0.4432, 0.1517], ["Ga", 0.8342, 0.3756, 0.6311], ["O", 0.1689, 0.4894, 0.9663], ["O", 0.3024, 0.9292, 0.7185], ["O", 0.1357, 0.1812, 0.27], ["Ga", 0.1294, 0.1548, 0.8899], ["O", 0.6797, 0.6865, 0.319], ["Ga", 0.4684, 0.6003, 0.7818], ["O", 0.0153, 0.6418, 0.533], ["O", 0.9525, 0.0612, 0.1274], ["Ga", 0.3829, 0.4389, 0.2754], ["O", 0.7748, 0.2164, 0.0261], ["O", 0.829, 0.2539, 0.7436], ["Ga", 0.6679, 0.5334, 0.9035], ["O", 0.094, 0.8224, 0.687], ["O", 0.8575, 0.6644, 0.1467], ["O", 0.9451, 0.3938, 0.9187], ["O", 0.3903, 0.2878, 0.3133], ["O", 0.6788, 0.3777, 0.9205], ["O", 0.2094, 0.7466, 0.8947], ["O", 0.5305, 0.5933, 0.9449], ["O", 0.1268, 0.8676, 0.117], ["Ga", 0.147, 0.9735, 0.6827], ["Ga", 0.6625, 0.0906, 0.2336], ["O", 0.9583, 0.0002, 0.6823], ["Ga", 0.3445, 0.4529, 0.5558], ["Ga", 0.4192, 0.4887, 0.998], ["O", 0.9602, 0.134, 0.8954], ["Ga", 0.2457, 0.2443, 0.1702], ["O", 0.1088, 0.4568, 0.3914], ["O", 0.9156, 0.851, 0.5068], ["O", 0.6974, 0.9037, 0.4427], ["Ga", 0.8723, 0.1013, 0.7579], ["O", 0.2143, 0.0221, 0.9364], ["O", 0.7571, 0.0229, 0.8445], ["Sn", 0.0898, 0.7891, 0.5077], ["Ga", 0.8181, 0.2989, 0.8982], ["Ga", 0.041, 0.3234, 0.4338], ["O", 0.6748, 0.0147, 0.0915], ["O", 0.367, 0.874, 0.0441], ["Ga", 0.8644, 0.7315, 0.9901], ["O", 0.5554, 0.8037, 0.1589], ["O", 0.5302, 0.9225, 0.8772]]}, "structure_after_r2scan": {"lattice_angstrom": [[11.497, -0.194, -0.154], [-0.194, 11.735, 0.059], [-0.154, 0.059, 11.409]], "sites_fractional": [["O", 0.8022, 0.4544, 0.3293], ["O", 0.4192, 0.743, 0.7537], ["O", 0.7149, 0.8205, 0.6594], ["O", 0.2474, 0.9612, 0.2613], ["O", 0.0755, 0.5625, 0.7551], ["O", 0.6902, 0.4956, 0.1427], ["O", 0.2676, 0.7502, 0.5185], ["Ga", 0.4427, 0.71, 0.1605], ["O", 0.9825, 0.3781, 0.5797], ["O", 0.8485, 0.5084, 0.7146], ["O", 0.7046, 0.618, 0.5469], ["O", 0.358, 0.4928, 0.8388], ["O", 0.4883, 0.5721, 0.2442], ["O", 0.2389, 0.4097, 0.1905], ["Ga", 0.1238, 0.4987, 0.2552], ["O", 0.8933, 0.7354, 0.7641], ["Ga", 0.7683, 0.6495, 0.6975], ["Ga", 0.6017, 0.8841, 0.0135], ["Sn", 0.8573, 0.0328, 0.9993], ["Ga", 0.884, 0.8615, 0.6598], ["O", 0.6348, 0.5782, 0.7607], ["Ga", 0.3859, 0.0493, 0.2708], ["Ga", 0.072, 0.7203, 0.8017], ["Ga", 0.6578, 0.7646, 0.4901], ["Ga", 0.9403, 0.5299, 0.8514], ["Sn", 0.3503, 0.8602, 0.8685], ["Ga", 0.6027, 0.4925, 0.5865], ["O", 0.6545, 0.2574, 0.22], ["O", 0.0144, 0.6601, 0.9488], ["Ga", 0.8558, 0.5142, 0.1814], ["Ga", 0.3714, 0.6779, 0.4217], ["Ga", 0.9893, 0.881, 0.1693], ["O", 0.9886, 0.0402, 0.3786], ["O", 0.3523, 0.298, 0.5793], ["Ga", 0.4141, 0.23, 0.4519], ["Sn", 0.1627, 0.0701, 0.3991], ["Ga", 0.6121, 0.3575, 0.0994], ["O", 0.5113, 0.9466, 0.6074], ["O", 0.3504, 0.7549, 0.282], ["O", 0.1603, 0.952, 0.5214], ["Ga", 0.7755, 0.2861, 0.3443], ["O", 0.3397, 0.6349, 0.0605], ["Ga", 0.2005, 0.7909, 0.2433], ["O", 0.5391, 0.0303, 0.3024], ["Sn", 0.648, 0.5357, 0.3185], ["O", 0.8135, 0.5781, 0.9381], ["Ga", 0.9594, 0.1393, 0.2535], ["O", 0.57, 0.4372, 0.4342], ["O", 0.7853, 0.272, 0.5059], ["O", 0.6576, 0.3636, 0.6596], ["Ga", 0.2465, 0.9781, 0.079], ["Ga", 0.0721, 0.3835, 0.0275], ["O", 0.3335, 0.5239, 0.404], ["Ga", 0.577, 0.0121, 0.4739], ["Ga", 0.7318, 0.7686, 0.1895], ["O", 0.454, 0.39, 0.0957], ["O", 0.8415, 0.8789, 0.2433], ["O", 0.2086, 0.4566, 0.6308], ["O", 0.9248, 0.8723, 0.0123], ["Ga", 0.0692, 0.5151, 0.574], ["O", 0.0686, 0.8183, 0.3218], ["O", 0.5553, 0.1692, 0.49], ["Ga", 0.6355, 0.9463, 0.7346], ["Ga", 0.3918, 0.8288, 0.6122], ["O", 0.7885, 0.1045, 0.3124], ["O", 0.1456, 0.2483, 0.033], ["O", 0.7161, 0.7749, 0.0168], ["O", 0.9341, 0.2796, 0.3141], ["Ga", 0.8483, 0.9501, 0.3892], ["Ga", 0.2016, 0.2552, 0.6508], ["O", 0.339, 0.0916, 0.4213], ["O", 0.1484, 0.639, 0.1895], ["O", 0.456, 0.5354, 0.6256], ["O", 0.1694, 0.3091, 0.7998], ["O", 0.495, 0.7494, 0.4988], ["Ga", 0.1732, 0.6533, 0.0249], ["O", 0.1322, 0.2126, 0.5059], ["O", 0.3367, 0.1224, 0.135], ["Ga", 0.2012, 0.4647, 0.8059], ["O", 0.7038, 0.0758, 0.6496], ["Ga", 0.6635, 0.2185, 0.5996], ["O", 0.1706, 0.1181, 0.7265], ["O", 0.9971, 0.4493, 0.1541], ["Ga", 0.8339, 0.3688, 0.6401], ["O", 0.1724, 0.4956, 0.9689], ["O", 0.3009, 0.9219, 0.7144], ["O", 0.133, 0.185, 0.2711], ["Ga", 0.1322, 0.1564, 0.8872], ["O", 0.6876, 0.6998, 0.3339], ["Ga", 0.4708, 0.5997, 0.7798], ["O", 0.0155, 0.6427, 0.518], ["O", 0.9801, 0.0423, 0.1346], ["Ga", 0.3877, 0.4427, 0.2629], ["O", 0.8163, 0.1944, 0.0405], ["O", 0.8256, 0.2511, 0.7576], ["Ga", 0.6664, 0.5257, 0.9168], ["O", 0.0801, 0.8244, 0.6823], ["O", 0.8632, 0.6689, 0.1581], ["O", 0.9484, 0.3873, 0.9207], ["O", 0.3871, 0.2929, 0.3091], ["O", 0.6751, 0.3671, 0.9479], ["O", 0.2123, 0.7442, 0.8883], ["O", 0.5294, 0.5883, 0.9488], ["O", 0.1386, 0.8466, 0.1025], ["Ga", 0.1452, 0.9738, 0.6824], ["Ga", 0.6624, 0.093, 0.211], ["O", 0.9543, 0.0031, 0.6706], ["Ga", 0.3411, 0.4541, 0.5493], ["Ga", 0.3978, 0.5044, 0.9978], ["O", 0.9708, 0.1161, 0.8837], ["Ga", 0.2451, 0.246, 0.1714], ["O", 0.1018, 0.4545, 0.4046], ["O", 0.9086, 0.8435, 0.5005], ["O", 0.6942, 0.9155, 0.4397], ["Ga", 0.8617, 0.0958, 0.7497], ["O", 0.2103, 0.0248, 0.9318], ["O", 0.7691, 0.995, 0.8446], ["Sn", 0.0825, 0.7939, 0.4967], ["Ga", 0.8164, 0.2901, 0.9169], ["Ga", 0.0321, 0.3156, 0.4386], ["O", 0.6842, 0.0099, 0.0791], ["O", 0.3748, 0.8842, 0.0396], ["Ga", 0.8664, 0.723, 0.9936], ["O", 0.5659, 0.8094, 0.1576], ["O", 0.536, 0.9149, 0.8662]]}, "run_times": ["r²SCAN and HSE06 on the channel's crystal in our DFT code (8 atoms): 8 s on 16 vCPUs (Intel Xeon).", "melt, quench and vibrations of the glass with PET-MAD, 6 runs (125 atoms): 1,411 to 2,891 s each on 4 vCPUs (AMD EPYC, Intel Xeon).", "r²SCAN relaxation of the glass in our DFT code, 6 runs (125 atoms): 175 to 700 s each on 16 vCPUs (Intel Xeon).", "levels of the glass in our DFT code, once with HSE06 and twice with dielectric-dependent PBE0, 6 runs (125 atoms): 685 to 1,066 s each on 16 vCPUs (Intel Xeon).", "melt and quench of the insulator on the channel with PET-MAD, 10 runs (292 atoms): 824 to 1,701 s each on 16 vCPUs (AMD EPYC, Intel Xeon).", "r²SCAN relaxation of the stack in our DFT code, 10 runs (388 atoms): 223 to 685 s each on 16 vCPUs (Intel Xeon)."]}